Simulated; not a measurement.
{"formula": "Cs3Al2Sb3", "space_group": "P2_1/m", "property": "point defect", "of": {"defect": "Cs vacancy", "site": ["Cs", "2e", 0.3499, 0.25, 0.9416]}, "method": {"name": "HSE06 supercell at one k-point, with the atoms held where r²SCAN+rVV10 left them after a search in PBEsol, and corrected for its size", "program": "VASP 6.6.1, with our DFT code for the band gap and the permittivities, and pydefect 0.10.1 for the correction"}, "notes": ["The remaining notes are on the crystal's structure and ground state.", "Without spin–orbit coupling, a narrow gap in r²SCAN+rVV10 of a compound of Sb, Te, Hg or Tl can be too wide as well as too narrow."], "caution": "Some of these results are doubtful; see the notes after them.", "structure": {"cell": {"a": 8.562, "b": 6.374, "c": 11.609, "beta": 109.52}, "sites": [["Cs", "2e", 0.0352, 0.25, 0.1455], ["Cs", "2e", 0.3499, 0.25, 0.9416], ["Cs", "2e", 0.9632, 0.25, 0.5973], ["Al", "4f", 0.4886, 0.4992, 0.3476], ["Sb", "2e", 0.3171, 0.25, 0.4629], ["Sb", "2e", 0.6812, 0.25, 0.2682], ["Sb", "2e", 0.718, 0.25, 0.8219]], "relaxed_in": "r²SCAN+rVV10", "starting_structure": "a guess, made by putting other elements into another crystal's structure, and relaxing or resizing it with learned potentials"}, "values": {"host_band_gap_eV": 1.26, "stable_charges": [0, -1], "transition_levels": [{"charges": "0/-1", "above_valence_band_eV": null, "below_conduction_band_eV": null}]}, "ground_state": {"method": "r²SCAN+rVV10", "program": "our DFT code", "energy_above_hull_meV_per_atom": 0, "magnetic_order": "none"}, "notes_on_the_results": {"notes": ["Charges from +1 to −1 were calculated, in a supercell of 48 atoms whose images lie 10.7 Å apart. There, at one mean-value k-point, away from Γ, VASP relaxed seven defect structures with PBEsol, and then, with r²SCAN+rVV10, the best at each charge that the defect held. A relaxation stops, often at its first step in the second functional, once it is predicted to gain under 4 meV more in the first or 8 meV in the second, and that gain is counted. One that runs out of steps may have up to 50 meV left. The size correction (after Kumagai and Oba) uses a static permittivity of 9.7 to 15.3 by axis. Of three sites it is on the one that is lowest at a charge of −1, by 0.11 and 0.34 eV in PBEsol. Its other charges were started only there, and on another site its levels may differ.", "VASP then ran HSE06 on two of the defect's structures and on the perfect cell, with the atoms held. Those are the states that were stable in r²SCAN or might become so, and the hybrid hasn't tested any other charge. The valence-band top is the perfect cell's highest level, moved by r²SCAN's step from its k-point to the true top, and the gap of 1.3 eV is HSE06's by our DFT code. These values leave out spin–orbit coupling, which narrows the ground state's gap by 0.02 eV.", "A carrier is widely spread in the hybrid. In so small a cell its exchange with itself and the size correction then make its level too deep, so that isn't settled. In our tests such acceptors came out 0.15 to 0.35 eV deeper than measured.", "As the Fermi level rises through the gap, the defect's charge goes from 0 to −1. (0/−1) isn't settled, and came out 0.10 eV above the valence-band top and 1.15 eV below the conduction-band bottom. No positive state was found to be stable in the gap.", "Counting from the valence-band top, the study from r²SCAN+rVV10's energies, in the same gap, has (0/−1) shallow, about 0.085 eV from the valence-band top by a hydrogen-like model.", "At a charge of −1, its 6 nearest Sb (at first 3.85 to 4.37 Å away) move about 0.1 Å outwards, its 6 nearest Cs (at first 4.03 to 4.45 Å away) move by 0.1 to 0.7 Å inwards, and its 2 nearest Al (at first 4.34 Å away) move by under 0.05 Å on average. At a charge of 0, with one unpaired electron and 53% of the atoms' spin on five Sb, its 6 nearest Sb (at first 3.85 to 4.37 Å away) move by up to 0.2 Å outwards and 0.1 Å inwards, its 6 nearest Cs (at first 4.03 to 4.45 Å away) move by 0.1 to 0.7 Å inwards, and its 2 nearest Al (at first 4.34 Å away) move by under 0.05 Å on average.", "At a charge of 0 a carrier has a wide orbital, which in so small a cell gains up to 0.07 eV too much by exchange with itself, so it may be bound that much less."], "on_the_method": {"known_error": "This sort of defect wasn't checked systematically, but donors' levels deeper than 0.1 eV were 0.3 eV from measured ones on average, and anion vacancies' 0.5 eV."}}, "run_times": {"this_property": ["Our DFT code, r²SCAN single point (16 atoms, 18 k-points): 5 s on 4 vCPUs (AMD EPYC).", "Our DFT code, r²SCAN single point (16 atoms, 72 k-points): 6 s on 16 vCPUs (AMD EPYC).", "Our DFT code, r²SCAN single point with band energies, 2 runs (16 atoms, 18 k-points): 6 s (bands at 27 k-points) and 8 s (bands at 56 k-points) on 16 vCPUs (AMD EPYC).", "Our DFT code, r²SCAN single point with band energies (16 atoms, 36 k-points, bands at 4 k-points): 10 s on 4 vCPUs (AMD EPYC).", "Our DFT code, HSE06 single point with band energies (16 atoms, 24 k-points, bands at 4 k-points): 1.8 min on 32 vCPUs (AMD EPYC).", "Our DFT code, r²SCAN DFPT Γ-point phonons, permittivity and Born charges with their ground state (16 atoms, 36 k-points, further k-points of its own for the field's response): 71 s on 16 vCPUs (AMD EPYC).", "pydefect, finite-size charge corrections, 9 runs: 2 to 3 s each on 4 vCPUs (AMD EPYC), summing to 20 s.", "Its runs, timed or not, include those on the perfect crystal, and the semilocal search for the defect's structures."]}}